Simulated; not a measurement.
{"formula": "CsBe2(BO3)F2", "space_group": "R32", "property": "Seebeck coefficient against doping and temperature", "of": {"carriers": "electrons"}, "method": {"name": "Boltzmann equation at a constant relaxation time, on HSE06's bands with spin–orbit coupling, as our own script fitted them to its levels and r²SCAN's", "program": "The DFT code and BoltzTraP2 26.3.1", "known_error": "In our only tests with gaps over 1 eV in r²SCAN, on three oxides and TiCoSb, whose gaps reach 2.2 eV, it fell short of all 14 measured coefficients, typically by a third."}, "notes": ["BoltzTraP2 interpolated the bands from 87 k-points that symmetry leaves distinct, and misses further points near the edges by about 1 meV.", "Each mass is that of one parabolic band with as many electrons and the same conductivity or Seebeck coefficient.", "The values without an axis are for grains of all orientations side by side.", "While one sign of carrier conducts, the coefficient depends on how the relaxation time changes with energy, and not on its length. The second set of values has scattering in proportion to the density of states, which in doped crystals missed measurements by more, nearly always falling short, and sometimes had the wrong sign.", "The highest power factor is sought among the dopings of 10¹⁷ to 10²¹ per cm³ that give the coefficient the carriers' own sign, and leave the Fermi level within 0.5 eV of the gap.", "Doping only moves the Fermi level in the static crystal's bands, which is crude at 10²¹ per cm³. Phonon drag and polarons are left out, and whether the crystal can be so doped or so heated isn't calculated.", "The remaining notes are on the crystal's structure and ground state.", "The gap in r²SCAN is typically 20 to 30% too narrow, by our tests."], "caution": "Some of these results are doubtful; see the notes after them.", "values": {"net_doping_per_cm3": [1e+18, 1e+19, 1e+20, 1e+21], "seebeck_coefficient_microvolt_per_K": {"300 K": [-406, -216, -69, null], "600 K": [-496, -300, -126, null], "900 K": [-549, -352, -168, null]}, "seebeck_coefficient_with_scattering_by_density_of_states_microvolt_per_K": {"300 K": [-358, -173, -46, null], "600 K": [-448, -254, -90, null], "900 K": [-500, -304, -125, null]}, "seebeck_coefficient_by_axis_microvolt_per_K": {"a": {"300 K": [-406, -216, -69, null], "600 K": [-496, -300, -125, null], "900 K": [-549, -352, -168, null]}, "c": {"300 K": [-406, -215, -70, null], "600 K": [-496, -300, -126, null], "900 K": [-549, -352, -168, null]}}, "conductivity_over_relaxation_time_1e18_per_ohm_m_s": {"300 K": [0.055, 0.55, 5.3, null], "600 K": [0.054, 0.54, 5.2, null], "900 K": [0.052, 0.52, 5.1, null]}, "conductivity_over_relaxation_time_by_axis_1e18_per_ohm_m_s": {"a": {"300 K": [0.052, 0.52, 5.0, null], "600 K": [0.051, 0.51, 5.0, null], "900 K": [0.05, 0.5, 4.9, null]}, "c": {"300 K": [0.06, 0.6, 5.8, null], "600 K": [0.059, 0.59, 5.7, null], "900 K": [0.058, 0.57, 5.6, null]}}, "fermi_level_above_the_conduction_band_bottom_eV": {"300 K": [-0.06, 0.01, 0.15, null], "600 K": [-0.17, -0.04, 0.13, null], "900 K": [-0.3, -0.12, 0.11, null]}, "conductivity_mass_in_electron_masses": {"300 K": [0.51, 0.52, 0.53, null], "600 K": [0.53, 0.53, 0.54, null], "900 K": [0.54, 0.54, 0.55, null]}, "seebeck_mass_in_electron_masses": {"300 K": [0.51, 0.51, 0.51, null], "600 K": [0.51, 0.51, 0.51, null], "900 K": [0.51, 0.51, 0.52, null]}, "highest_power_factor_over_relaxation_time_1e10_W_per_m_K2_s": {"300 K": 3.0, "600 K": 8.2, "900 K": 15}, "doping_at_that_power_factor_per_cm3": {"300 K": 3e+19, "600 K": 9e+19, "900 K": 2e+20}, "seebeck_coefficient_at_that_power_factor_microvolt_per_K": {"300 K": -129, "600 K": -135, "900 K": -136}, "gap_of_these_bands_eV": 7.81}, "structure": {"cell": {"a": 4.459, "c": 21.36}, "sites": [["Cs", "3a", 0, 0, 0], ["Be", "6c", 0, 0, 0.1925], ["B", "3b", 0, 0, 0.5], ["O", "9e", 0.3079, 0, 0.5], ["F", "6c", 0, 0, 0.2642]], "relaxed_in": "r²SCAN", "starting_structure": "a measured one from the Crystallography Open Database"}, "ground_state": {"method": "r²SCAN", "program": "dft", "energy_above_hull_meV_per_atom": 0, "magnetic_order": "none"}, "notes_on_the_results": {"notes": ["The bands are r²SCAN's, corrected by a fit to HSE06's own levels at 56 k-points. Near the edges the fit misses a point that is left out of it by about 1 meV, on average.", "The bands have a gap of 7.81 eV, against a gap of 6.67 eV in r²SCAN with spin–orbit coupling.", "Within 0.3 eV of their bottom, the conduction bands have minima at Γ (one valley).", "A null Seebeck coefficient at one doping is where the Fermi level would lie over 0.5 eV beyond the gap, which wasn't calculated."]}, "run_times": {"this_property": ["r²SCAN+SOC single point with band energies, 3 runs (9 atoms, 108 k-points): from 7 s (bands at 18 k-points) to 10 s (bands at 42 k-points) on 16 vCPUs (AMD EPYC), summing to 26 s.", "r²SCAN+SOC single point with band energies (9 atoms, 108 k-points, bands at 8 k-points): 12 s on 4 vCPUs (AMD EPYC).", "Gaussian-process model of a hybrid's correction to the bands, 3 runs: 1 to 2 s each on 4 vCPUs (Intel Xeon), summing to 4 s.", "HSE06+SOC single point with band energies, 2 runs (9 atoms, 49 k-points, light settings): 64 s (bands at 20 k-points) and 76 s (bands at 28 k-points) on 16 vCPUs (AMD EPYC).", "BoltzTraP2, band interpolation and Boltzmann transport (9 atoms, 10 bands, 87 irreducible k-points): 8 s on 4 vCPUs (Intel Xeon).", "BoltzTraP2, band interpolation and search for valleys (9 atoms, 10 bands, 87 irreducible k-points): 3 s on 4 vCPUs (AMD EPYC).", "Together these used 46 vCPU-minutes."]}}